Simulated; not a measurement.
{"formula": "Hf2GaN", "space_group": "P6_3/mmc", "property": "plasma frequency and Fermi velocity", "method": {"name": "r²SCAN", "program": "The DFT code and BoltzTraP2 26.3.1", "known_error": "In our tests on 28 metals, its plasma frequencies missed the measured ones by 13% in the median and were mostly too high, most of all in the magnets Fe and FeSn, at 1.7 and 2.6 times the measured."}, "notes": ["BoltzTraP2 interpolated the bands from 16240 irreducible k-points. The sums over the Fermi surface are at 300 K, without spin–orbit coupling. The plasma frequency is Drude's, unscreened. All electrons are taken to have one mean free path λ, which isn't calculated. Correlations that make electrons heavier are left out."], "structure": {"cell": {"a": 3.205, "c": 13.829}, "sites": [["Hf", "4f", "1/3", "2/3", 0.5914], ["Ga", "2c", "1/3", "2/3", 0.25], ["N", "2a", 0, 0, 0]], "relaxed_in": "r²SCAN", "starting_structure": "a calculated one, made by putting other elements into a structure from the Materials Project or the Crystallography Open Database and relaxing it with the learned potential PET-OMat"}, "values": {"plasma_frequency_eV": 4.38, "rms_fermi_velocity_1e5_m_per_s": 6.17, "resistivity_times_mean_free_path_1e-16_ohm_m2": 16.4, "lowest_plasma_frequency_eV": 3.77, "highest_plasma_frequency_eV": 4.65, "resistivity_times_mean_free_path_along_best_axis_1e-16_ohm_m2": 15.3, "resistivity_times_mean_free_path_along_worst_axis_1e-16_ohm_m2": 19.1}, "ground_state": {"method": "r²SCAN", "program": "dft", "energy_above_hull_meV_per_atom": 46, "magnetic_order": "none"}, "notes_on_the_results": {"notes": ["The plasma frequency is 4.65 eV in the ab plane and 3.77 along c, with a root mean square of 4.38.", "The resistivity times λ is 15.3 × 10⁻¹⁶ Ω m² in the ab plane and 19.1 along c, with a harmonic mean of 16.4."]}, "run_times": {"this_property": ["r²SCAN single point with band energies, 2 runs (8 atoms, 432 k-points): 11 s (bands at 81 k-points) and 13 s (bands at 132 k-points) on 4 vCPUs (AMD EPYC).", "r²SCAN single point with band energies, 19 runs (8 atoms, 432 k-points): from 8 s (bands at 320 k-points) to 41 s (bands at 1,960 k-points) on 16 vCPUs (AMD EPYC), summing to 6.8 min.", "BoltzTraP2, band interpolation and Boltzmann transport, 5 runs (8 atoms, 7 bands): from 7 s (132 irreducible k-points) to 58 s (2,400 irreducible k-points) on 4 vCPUs (AMD EPYC), summing to 94 s.", "BoltzTraP2, band interpolation and Boltzmann transport, 2 runs (8 atoms, 7 bands): 3.5 min (5,880 irreducible k-points) and 41 min (16,240 irreducible k-points) on 32 vCPUs (AMD EPYC).", "Together these used 26 vCPU-hours."]}}